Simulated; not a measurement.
{"formula": "La2Ir2Si2C", "space_group": "C2/m", "property": "electric field gradients and quadrupole couplings", "method": {"name": "r²SCAN", "program": "dft", "known_error": "These runs use's own PAW data, which differ from the ground state's."}, "notes": ["The gradients are for atoms at rest. Vzz is the tensor's principal value of largest size. A coupling is the size of eQVzz/h, for the isotope's tabulated quadrupole moment Q (Stone, IAEA, INDC(NDS)-0833, 2021).", "Spin–orbit coupling is left out, which can move the gradients at and beside Ir. In our tests it moved some heavy elements' by next to nothing, and Bi's in Bi₂Se₃ by over half."], "caution": "Some of these results are doubtful; see the notes after them.", "values": {"sites": {"La": {"Vzz_1e21_V_per_m2": 7.3, "asymmetry": 0.2, "isotope": "139La", "quadrupole_coupling_size_MHz": 36.4, "highest_NQR_line_MHz": 7.76}, "Ir": {"Vzz_1e21_V_per_m2": -6.23, "asymmetry": 0.68, "Vzz_axis": "at 38° to its shortest bond (to C)", "isotope": "191Ir", "quadrupole_coupling_size_MHz": 123, "highest_NQR_line_MHz": 66.0}, "Si": {"Vzz_1e21_V_per_m2": 4.29, "asymmetry": 0.49}, "C": {"Vzz_1e21_V_per_m2": -2.87, "asymmetry": 0.12}}}, "structure": {"cell": {"a": 11.37, "b": 4.105, "c": 7.222, "beta": 127.3}, "sites": [["La", "4i", 0.4339, 0, 0.6869], ["Ir", "4i", 0.1907, 0, 0.0728], ["Si", "4i", 0.1803, 0, 0.7284], ["C", "2a", 0, 0, 0]], "relaxed_in": "r²SCAN", "starting_structure": "a calculated one from the Alexandria database"}, "ground_state": {"method": "r²SCAN", "program": "dft", "energy_above_hull_meV_per_atom": 80, "magnetic_order": "none"}, "notes_on_the_results": {"notes": ["By Löwdin's projections in the DFT code, Ir's d orbitals hold 7.86 electrons, and dxy + dx²−y² − (dxz + dyz)/2 − dz² is +0.07, with z along the axis of Vzz. These counts move charge from anions to cations, so they compare only between sites with like neighbours, and to about 0.03 electron. A positive imbalance makes Vzz more positive, but uneven p orbitals, which aren't counted, often outweigh it.", "The gradient at Ir is less sure than the known error says.", "At La, Si and C, a coarser mesh of k-points may change the gradient by up to a quarter, or by 0.04 × 10²¹ V/m² where it is small."]}, "run_times": {"this_property": ["r²SCAN single point with electric field gradients (7 atoms, 3,267 k-points): 3.9 min on 4 vCPUs (Intel Xeon).", "r²SCAN single point with electric field gradients on a coarser k-mesh as a check (7 atoms, 1,536 k-points): 48 s on 4 vCPUs (Intel Xeon).", "r²SCAN single point (7 atoms, 672 k-points): 9 s on 16 vCPUs (Intel Xeon).", "Together these used 21 vCPU-minutes."]}}